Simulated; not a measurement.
{"formula": "Cs2Al2Si3O10", "space_group": "Fdd2", "property": "relaxed structure and formation energy", "method": {"name": "r²SCAN", "program": "dft", "known_error": "On oxides and halides in our tests, it missed measured formation enthalpies by 0.07 eV per atom and volumes by 1% on average. Its competing phases and elements may have used any of our builds. Put on one zero, their energies agreed within 0.13 meV per atom in nine of ten, but about one magnetic run in fifty ended in another state."}, "notes": ["The hull is built from a list of measured and predicted phases of these elements, in the same method. Most of those were relaxed by a learned potential and then loosely by DFT, which in a few left the potential's cell as it was.", "A label such as Si1 counts that element's sites, in the structure's order.", "The formation energy is relative to bcc Cs, fcc Al, diamond Si and O₂ molecules.", "Our list of phases has no other structure of this formula, so none was compared.", "The gap in r²SCAN is typically 20 to 30% too narrow, by our tests."], "values": {"formation_energy_eV_per_atom": -3.038, "energy_above_hull_meV_per_atom": 13, "cohesive_energy_eV_per_atom": 6.04, "band_gap_eV": 5.56, "gap_is_direct": true, "least_direct_gap_eV": 5.56, "density_g_per_cm3": 3.35, "volume_Å3_per_atom": 16.43, "magnetic_order": "none", "dimensions_of_bonding": 3, "is_polar": true, "nearest_neighbours_Å": {"Si–O": 1.61, "Al–O": 1.74, "Cs–O": 3.1}, "neighbours": {"Cs": "12 O at 3.10 to 3.80 Å, 2 Al at 3.80 and 3.87 Å and 5 Si at 3.81 to 3.99 Å [1 more O at 4.23 Å]", "Al": "4 O (1 at 1.74 and 3 at 1.75 Å) [AlO₄ tetrahedron, angles 106 to 112°]", "Si1 and Si2": "4 O at 1.61 to 1.65 Å [SiO₄ tetrahedron, angles 107 to 113°]", "O1": "1 Si at 1.61 Å, 1 Al at 1.75 Å (Si–O–Al 138°) and 2 Cs at 3.10 and 3.58 Å", "O2": "1 Si at 1.61 Å, 1 Al at 1.74 Å (Si–O–Al 138°) and 2 Cs at 3.68 and 3.72 Å", "O3": "2 Si at 1.64 and 1.65 Å (141° apart) and 2 Cs at 3.18 and 3.43 Å", "O4": "1 Si at 1.62 Å, 1 Al at 1.75 Å (Si–O–Al 128°) and 3 Cs (1 at 3.20, 1 at 3.25 and 1 at 3.41 Å)", "O5": "1 Si at 1.62 Å, 1 Al at 1.75 Å (Si–O–Al 130°) and 3 Cs (1 at 3.49, 1 at 3.76 and 1 at 3.80 Å)"}, "shortest_distances_of_other_pairs_Å": {"Al–Si": 3.03, "Si–Si": 3.1, "Al–Al": 3.74}, "lowest_mixture_of_other_formulas": [{"formula": "CsAlSi2O6", "space_group": "I4_1/acd", "share_of_atoms": 0.588, "formation_energy_eV_per_atom": -3.058, "structure_is_from": "the Materials Project"}, {"formula": "CsAlSiO4", "space_group": "Pna2_1", "share_of_atoms": 0.412, "formation_energy_eV_per_atom": -3.039, "structure_is_from": "the Materials Project"}], "energy_above_that_mixture_meV_per_atom": 13}, "structure": {"cell": {"a": 17.916, "b": 19.001, "c": 6.565}, "sites": [["Cs", "16b", 0.0447, 0.1932, 0], ["Al", "16b", 0.0442, 0.0892, 0.494], ["Si", "8a", 0, 0, 0.8777], ["Si", "16b", 0.0965, 0.4608, 0.7532], ["O", "16b", 0.0455, 0.0564, 0.7432], ["O", "16b", 0.0471, 0.4132, 0.9041], ["O", "16b", 0.0595, 0.4579, 0.5229], ["O", "16b", 0.0702, 0.1781, 0.4876], ["O", "16b", 0.1027, 0.0414, 0.3305]], "relaxed_in": "r²SCAN", "before_relaxation": {"source": "a calculated one from the Materials Project", "space_group": "Fdd2", "cell": {"a": 18.525, "b": 19.334, "c": 6.695}, "sites": [["Cs", "16b", 0.0443, 0.1979, 0], ["Al", "16b", 0.0432, 0.0889, 0.4904], ["Si", "8a", 0, 0, 0.8762], ["Si", "16b", 0.095, 0.459, 0.7506], ["O", "16b", 0.0313, 0.0631, 0.7414], ["O", "16b", 0.0399, 0.4071, 0.8651], ["O", "16b", 0.0658, 0.4707, 0.5182], ["O", "16b", 0.0748, 0.1747, 0.4814], ["O", "16b", 0.1033, 0.0328, 0.3656]]}}, "notes_on_the_results": {"notes": ["DFT reaches this structure both by itself and after a learned potential has taken the relaxation's first steps. No distortion of lower symmetry was looked for, except any that an order of spins or orbitals brings, so the crystal may be unstable against one.", "Through its 4 O, Al shares corners with 4 Si. Through its 4 O, Si1 shares corners with 2 Al and 2 Si (Si–O–Si 141°). Through its 4 O, Si2 shares corners with 3 Al and 1 Si (Si–O–Si 141°). That count leaves out Cs.", "The relaxed crystal is itself among the listed phases, one from the Materials Project, and the Materials Project or the COD lists a sample in its space group.", "No moments survive from a start with parallel spins.", "The band gap is direct, at Γ."]}, "run_times": {"relaxation_and_ground_state": ["The learned potential PET-MAD, first guess at the structure, which DFT may not use (34 atoms): 18 s on 4 vCPUs (AMD EPYC).", "r²SCAN single point, 3 runs (34 atoms): from 19 s (81 k-points) to 21 s (24 k-points, spin-polarised) on 16 vCPUs (AMD EPYC), summing to 60 s.", "r²SCAN relaxation, 2 runs (34 atoms): 15 s (24 k-points, 5 steps) and 15 s (12 k-points, 8 steps) on 16 vCPUs (AMD EPYC).", "r²SCAN single point with band energies (34 atoms, 24 k-points, bands at 45 k-points): 30 s on 16 vCPUs (AMD EPYC).", "r²SCAN single point with band energies (34 atoms, 24 k-points, bands at 4 k-points): 29 s on 4 vCPUs (AMD EPYC).", "Together these used 35 vCPU-minutes."]}}